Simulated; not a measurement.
{"formula": "CuInCr4S8", "space_group": "F-43m", "property": "lattice thermal conductivity", "of": {"temperature_K": 600}, "method": {"name": "the phonons' Boltzmann equation with three-phonon, four-phonon and isotope scattering but none by spins, and wave-like tunnelling between branches, on forces from r²SCAN", "program": "The DFT code, phono3py 4.13 and FourPhonon 1.3, with our own scripts for the force constants", "known_error": "In our test of r²SCAN near 300 K on 44 crystals that are bonded in three dimensions, it lay typically 13% above single crystals' measured values and 50% above polycrystals', and one in ten was off by a factor of 2. None of those was a metal or a magnet, or held hydrogen."}, "notes": ["The crystal is taken as perfectly ordered, and any mixing of its elements on one kind of site, as in a solid solution, would usually lower the conductivity, and greatly if their masses differ widely.", "The conductivity is a mean over directions, for the perfect lattice as it is at 0 K, whether or not that survives to this temperature.", "The force constants were fitted to the forces in 28 randomly displaced supercells, with Born charges found by perturbation theory with PBEsol+U, on the crystal as relaxed in that, with a U of 2.8 eV on Cr.", "The strongest bonds set the cubic forces' share, which says little of a loosely held atom.", "The carriers' medians are weighted by the heat that each mode carries, and that of the free path needn't be the product of the other two. These medians follow whichever modes still carry the heat, so more scattering can raise them.", "Branches are counted from the lowest at each wavevector.", "The phonons' mesh has 729 wavevectors, and a listed mode's share of the heat is that of all its equivalent wavevectors together. The modes nearest Γ also stand for the longer waves that the mesh misses, so their shares, and those of the lowest frequencies, depend on the mesh.", "Tunnelling between branches is in the conductivity, and is left out of the shares of the heat and of the medians.", "The grains' walls are taken to scatter every phonon.", "An element's sites are numbered in the order in which the structure lists them.", "The heat capacity and the diffusivity too are the vibrations' alone.", "Wavevectors q are in the reciprocal axes of the conventional cell.", "The remaining notes are on the crystal's structure and ground state.", "r²SCAN can choose the wrong magnetic order, or give one to a crystal that really has none."], "caution": "The crystal's structure or ground state is in some doubt; see the notes after the results.", "values": {"conductivity_W_per_m_K": 5.7, "isotopically_pure_conductivity_W_per_m_K": 5.7, "conductivity_in_100_nm_grains_W_per_m_K": 3.2, "frequency_below_which_heat_is_carried_in_100_nm_grains_cm-1": {"50%": 68, "90%": 168}, "percent_of_heat_by_the_lowest_three_branches_in_100_nm_grains": 72, "lattice_thermal_diffusivity_mm2_per_s": 2.6, "isochoric_heat_capacity_MJ_per_m3_K": 2.2, "heat_carriers": {"median_free_path_nm": 78, "median_speed_km_per_s": 2.9, "median_lifetime_ps": 21, "percent_of_heat_capacity_that_carries_half_the_heat": 0.44}, "frequency_below_which_heat_is_carried_cm-1": {"50%": 41, "90%": 146}, "percent_of_heat_by_frequency_cm-1": {"0 to 20": 15, "20 to 40": 32, "40 to 60": 15, "60 to 80": 17, "80 to 100": 5, "100 to 120": 1, "120 to 140": 3, "140 to 160": 4, "160 to 180": 3, "over 180": 5}, "percent_of_heat_by_branch": {"1": 32, "2": 35, "3": 17, "4": 1, "5": 0, "6": 0, "7 to 42": 15}, "modes_that_carry_the_most_heat": [{"branch": 2, "at": "q = (1/9, 1/9, 1/9)", "equivalent_wavevectors": 8, "frequency_cm-1": 19, "speed_km_per_s": 3.0, "lifetime_ps": 150, "percent_of_heat": 7.7}, {"branch": 1, "at": "q = (1/9, 1/9, 1/9)", "equivalent_wavevectors": 8, "frequency_cm-1": 19, "speed_km_per_s": 3.0, "lifetime_ps": 150, "percent_of_heat": 7.7}, {"branch": 3, "at": "q = (1/9, 1/9, 1/9)", "equivalent_wavevectors": 8, "frequency_cm-1": 39, "speed_km_per_s": 6.0, "lifetime_ps": 28, "percent_of_heat": 5.9}, {"branch": 2, "at": "q = (2/9, 0, 0)", "equivalent_wavevectors": 6, "frequency_cm-1": 25, "speed_km_per_s": 3.2, "lifetime_ps": 130, "percent_of_heat": 5.7}, {"branch": 1, "at": "q = (2/9, 0, 0)", "equivalent_wavevectors": 6, "frequency_cm-1": 25, "speed_km_per_s": 3.2, "lifetime_ps": 130, "percent_of_heat": 5.7}, {"branch": 2, "at": "q = (1/3, 1/9, 1/9)", "equivalent_wavevectors": 24, "frequency_cm-1": 39, "speed_km_per_s": 2.9, "lifetime_ps": 35, "percent_of_heat": 3.8}, {"branch": 1, "at": "q = (1/3, 1/9, 1/9)", "equivalent_wavevectors": 24, "frequency_cm-1": 38, "speed_km_per_s": 3.1, "lifetime_ps": 30, "percent_of_heat": 3.7}, {"branch": 2, "at": "q = (2/9, 2/9, 0)", "equivalent_wavevectors": 12, "frequency_cm-1": 35, "speed_km_per_s": 3.3, "lifetime_ps": 44, "percent_of_heat": 3.3}], "heat_capacity_weighted_anharmonic_linewidth_percent_of_frequency": 1.9, "cubic_forces_at_classical_thermal_displacements_percent_of_harmonic": 24, "four_phonon_percent_of_heat_carrying_phonons_scattering": 15, "tunnelling_percent_of_conductivity": 5}, "structure": {"cell": {"a": 10.073}, "sites": [["Cu", "4a", 0, 0, 0], ["In", "4c", 0.25, 0.25, 0.25], ["Cr", "16e", 0.6304, 0.6304, 0.6304], ["S", "16e", 0.3897, 0.3897, 0.3897], ["S", "16e", 0.8676, 0.8676, 0.8676]], "relaxed_in": "r²SCAN", "starting_structure": "a calculated one from the Materials Cloud three-dimensional crystals database, as copied in the data set Massive Atomic Diversity"}, "ground_state": {"method": "r²SCAN", "program": "dft", "energy_above_hull_meV_per_atom": 0, "magnetic_order": "antiferromagnetic"}, "notes_on_the_results": {"notes": ["The forces are those of the antiferromagnetic state that was calculated, at 0 K. Its spins then have less symmetry than the crystal, so the fit averages the force constants over their domains, and misses the harmonic forces by 4.4%. Heat that the spins carry is left out, and so is their scattering of phonons. That scattering would lower the lattice's part, above all where the spins are disordered. In our test at 300 K, MnF₂, MnO and MnTe, and NiO and Fe₂O₃ with a U, came out at 0.7 to 1.4 times their measured conductivities, but Cr₂O₃ at 3.4 times.", "The conductivity would be 17% higher without four-phonon scattering, and unchanged in the relaxation-time approximation.", "Our own correction for the longest sound waves, which phono3py's mesh samples poorly, gives 16% of the conductivity.", "Tunnelling isn't calculated again for the mean values without four-phonon scattering, with one isotope of each element and in grains, but is held at 0.26 W/(m K).", "By the fitted force constants, the lowest optical mode at Γ is 106 cm⁻¹, with 63% of its kinetic energy on In, 18% on S (11% on S1) and 13% on Cr; and the lowest mode of the waves that double the cell, at L, is 68 cm⁻¹, moving the atoms mostly across the wavevector, with 36% of its kinetic energy on S (21% on S1 and 15% on S2), 31% on In and 29% on Cr.", "A separate calculation of its harmonic spectrum, by frozen waves, found no imaginary mode at its own wavevectors.", "The remaining notes are on the crystal's structure and ground state.", "In its magnetic order, a distortion strains the crystal by up to 0.3% and shifts atoms by up to 0.01 Å, which is averaged out in the structure that is given.", "Without a U, the gap in r²SCAN of a compound with moments on an open d shell can be several times too narrow."]}, "run_times": {"this_property": ["Drawing of randomly displaced supercells: 1 s on 4 vCPUs (AMD EPYC).", "r²SCAN single point, 21 runs (spin-polarised): from 32 s (112 atoms, 4 k-points) to 3.6 min (140 atoms, 12 k-points) on 16 vCPUs, summing to 32 min.", "r²SCAN single point, 6 runs (spin-polarised): from 78 s to 4.9 min (both of those: 112 atoms, 4 k-points) on 4 vCPUs, summing to 14 min.", "r²SCAN single point, 5 runs (spin-polarised): from 4 s (112 atoms, 3 k-points) to 6 s (84 atoms, 18 k-points) on one H100 GPU, summing to 21 s.", "PBEsol+U single point, 3 runs (28 atoms, spin-polarised): from 20 s (36 k-points) to 1.9 min (128 k-points) on 4 vCPUs (Intel Xeon), summing to 3.1 min.", "PBEsol+U relaxation (28 atoms, 36 k-points, spin-polarised, 6 steps): 29 s on 16 vCPUs (AMD EPYC).", "PBEsol+U single point with band energies (28 atoms, 72 k-points, bands at 45 k-points, spin-polarised): 38 s on 16 vCPUs (AMD EPYC).", "PBEsol+U single point with band energies, 2 runs (28 atoms, 72 k-points, spin-polarised): 85 s (bands at 14 k-points) and 2.5 min (bands at 5 k-points) on 4 vCPUs.", "PBEsol+U DFPT permittivity and Born charges with their ground state (28 atoms, 75 k-points, 384-point k-mesh for the field's response in a reduced basis, spin-polarised): 8.3 min on 32 vCPUs (Intel Xeon).", "phono3py and FourPhonon, phonon Boltzmann transport with three-phonon scattering and randomly sampled four-phonon processes, after a fit of force constants to given forces (14 atoms, 729 three-phonon q-points): 89 s on 16 vCPUs (AMD EPYC).", "Together these used 15 vCPU-hours and 21 s of an H100."]}}